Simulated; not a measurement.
{"formula": "Sc3RhO6", "space_group": "R-3", "property": "phonon spectrum", "method": {"name": "harmonic phonons by finite displacements in r²SCAN", "program": "The DFT code for the forces and phonopy 4.13 for the interpolation, with our own scripts for the force constants and sums", "known_error": "In our tests of r²SCAN on insulators without moments, the highest optical frequency at Γ, without any longitudinal shift, was typically 1.3% from the measured one (91 crystals) and the entropy at 298 K 1.2% (62), with nine in ten within about 6 and 4%, but one soft polar mode was 30% too low."}, "notes": ["The force constants are from frozen waves at 4 distinct wavevectors, on a superlattice that is at least 12 Å across.", "The LO–TO splitting is from Born charges and ε∞ found by perturbation theory with r²SCAN.", "The optical frequencies at Γ are without the shift of the longitudinal modes.", "The sums over the modes are given whether or not the crystal survives to each temperature, and leave out anharmonicity and thermal expansion.", "An instability between the calculated wavevectors could be missed, as could a weak one to a uniform strain.", "The Debye temperature is that of a Debye spectrum with the same mean frequency, and can lie far from the usual one, which rests on the sound waves.", "The dispersion's lines are in the reciprocal axes of the conventional cell, and run from Γ up to the wave that doubles the primitive cell. A point with * is interpolated, which is least sure for the lowest branches, and can make a real mode imaginary. At ζ = 0 the longitudinal modes have their shift for that direction.", "Wavevectors q are in the reciprocal axes of the conventional cell.", "The remaining notes are on the crystal's structure and ground state.", "In our tests on compounds of Rh, Ir, Pd, Pt or Au with oxygen or a halogen, the gap in r²SCAN was typically 30 to 50% narrower than HSE06's, which may itself be too wide."], "structure": {"cell": {"a": 8.832, "c": 10.318}, "sites": [["Sc", "18f", 0.0429, 0.2665, 0.2051], ["Rh", "3a", 0, 0, 0], ["Rh", "3b", 0, 0, 0.5], ["O", "18f", 0.0226, 0.2135, 0.4009], ["O", "18f", 0.0278, 0.1871, 0.8724]], "relaxed_in": "r²SCAN", "starting_structure": "a calculated one from the Alexandria database"}, "values": {"has_imaginary_modes": false, "highest_frequency_cm-1": 709, "optical_frequencies_at_gamma_cm-1": [153, 157, 157, 195, 195, 201, 211, 215, 215, 240, 246, 252, 252, 260, 260, 315, 315, 315, 319, 319, 328, 336, 336, 339, 367, 367, 381, 385, 385, 388, 388, 394, 408, 418, 428, 433, 433, 446, 446, 450, 475, 482, 482, 521, 521, 531, 531, 533, 571, 596, 596, 621, 621, 632, 646, 646, 674], "highest_longitudinal_frequency_at_gamma_cm-1": 709, "frequencies_at_zone_boundary_cm-1": {"q = (1/2, 0, 1/2)": [95, 99, 105, 115, 172, 174, 181, 194, 194, 207, 207, 211, 232, 236, 245, 252, 269, 274, 294, 303, 306, 307, 328, 334, 342, 345, 350, 360, 362, 366, 375, 375, 390, 398, 399, 406, 416, 418, 432, 441, 450, 452, 466, 488, 492, 507, 513, 513, 547, 559, 571, 577, 587, 607, 621, 639, 642, 662, 681, 688], "q = (0, 1/2, 1)": [117, 129, 142, 146, 149, 152, 164, 170, 181, 207, 213, 217, 231, 239, 252, 268, 272, 279, 280, 290, 307, 311, 320, 328, 332, 335, 354, 357, 360, 364, 367, 377, 378, 386, 402, 412, 416, 419, 433, 434, 441, 446, 477, 501, 502, 505, 510, 536, 537, 552, 565, 570, 598, 619, 621, 643, 655, 669, 673, 686], "q = (0, 0, 3/2)": [135, 135, 136, 142, 142, 164, 188, 188, 189, 189, 194, 201, 239, 239, 241, 241, 271, 282, 282, 300, 308, 317, 317, 335, 335, 338, 338, 350, 351, 364, 364, 374, 382, 382, 397, 408, 408, 418, 430, 435, 435, 459, 468, 503, 503, 503, 518, 518, 555, 555, 570, 570, 593, 625, 647, 647, 653, 653, 672, 689]}, "dispersion_cm-1": {"(ζ, 0, 0)": {"ζ = 0": [0, 0, 0, 153, 157, 158, 195, 196, 201, 211, 215, 215, 240, 246, 252, 260, 260, 269, 315, 315, 315, 319, 324, 328, 336, 339, 344, 367, 367, 381, 385, 385, 388, 394, 403, 408, 418, 428, 433, 433, 445, 450, 467, 475, 482, 511, 521, 521, 531, 533, 571, 596, 596, 603, 621, 632, 646, 646, 674, 704], "ζ = 3/4*": [113, 118, 131, 133, 161, 168, 174, 181, 198, 200, 204, 210, 237, 239, 243, 249, 254, 274, 289, 304, 314, 319, 324, 325, 335, 342, 347, 351, 356, 365, 370, 374, 383, 391, 400, 407, 414, 422, 432, 440, 445, 453, 476, 492, 501, 505, 516, 521, 543, 548, 574, 576, 594, 612, 632, 638, 647, 666, 678, 685], "ζ = 3/2": [117, 129, 142, 146, 149, 152, 164, 170, 181, 207, 213, 217, 231, 239, 252, 268, 272, 279, 280, 290, 307, 311, 320, 328, 332, 335, 354, 357, 360, 364, 367, 377, 378, 386, 402, 412, 416, 419, 433, 434, 441, 446, 477, 501, 502, 505, 510, 536, 537, 552, 565, 570, 598, 619, 621, 643, 655, 669, 673, 686]}, "(ζ, ζ, 0)": {"ζ = 0": [0, 0, 0, 153, 157, 158, 195, 196, 201, 211, 215, 215, 240, 246, 252, 260, 260, 269, 315, 315, 315, 319, 324, 328, 336, 339, 344, 367, 367, 381, 385, 385, 388, 394, 403, 408, 418, 428, 433, 433, 445, 450, 467, 475, 482, 511, 521, 521, 531, 533, 571, 596, 596, 603, 621, 632, 646, 646, 674, 704], "ζ = 1/3*": [95, 103, 137, 145, 154, 167, 176, 178, 188, 198, 204, 215, 223, 231, 248, 265, 286, 288, 291, 300, 306, 313, 319, 326, 330, 339, 350, 356, 360, 366, 371, 375, 383, 396, 400, 411, 416, 422, 429, 435, 443, 452, 475, 488, 495, 510, 514, 529, 539, 555, 564, 576, 594, 612, 619, 641, 652, 662, 681, 687], "ζ = 1/2": [117, 129, 142, 146, 149, 152, 164, 170, 181, 207, 213, 217, 231, 239, 252, 268, 272, 279, 280, 290, 307, 311, 320, 328, 332, 335, 354, 357, 360, 364, 367, 377, 378, 386, 402, 412, 416, 419, 433, 434, 441, 446, 477, 501, 502, 505, 510, 536, 537, 552, 565, 570, 598, 619, 621, 643, 655, 669, 673, 686]}, "(0, 0, ζ)": {"ζ = 0": [0, 0, 0, 153, 157, 157, 195, 195, 201, 211, 215, 215, 246, 252, 252, 260, 260, 261, 315, 315, 315, 319, 319, 328, 336, 336, 339, 367, 367, 381, 385, 385, 388, 388, 395, 418, 427, 429, 433, 433, 445, 445, 450, 482, 482, 513, 521, 521, 531, 531, 555, 596, 596, 621, 621, 632, 646, 646, 674, 709], "ζ = 3/4*": [84, 84, 148, 157, 161, 161, 180, 180, 188, 207, 207, 211, 229, 229, 230, 266, 266, 288, 288, 294, 304, 325, 325, 332, 337, 337, 351, 351, 352, 374, 374, 376, 391, 391, 393, 408, 418, 418, 432, 447, 447, 454, 475, 495, 495, 506, 515, 515, 541, 541, 577, 585, 585, 621, 624, 624, 656, 656, 680, 686], "ζ = 3/2": [135, 135, 136, 142, 142, 164, 188, 188, 189, 189, 194, 201, 239, 239, 241, 241, 271, 282, 282, 300, 308, 317, 317, 335, 335, 338, 338, 350, 351, 364, 364, 374, 382, 382, 397, 408, 408, 418, 430, 435, 435, 459, 468, 503, 503, 503, 518, 518, 555, 555, 570, 570, 593, 625, 647, 647, 653, 653, 672, 689]}}, "density_of_states": {"bin_width_cm-1": 40, "percent_of_modes": [0, 1, 2, 5, 7, 8, 6, 8, 10, 10, 9, 6, 7, 5, 5, 4, 6, 2]}, "mean_frequency_cm-1": 380, "mean_frequency_by_element_cm-1": {"Sc": 286, "Rh": 250, "O": 448}, "debye_temperature_of_the_mean_frequency_K": 728, "widest_gap_cm-1": 0, "zero_point_energy_meV_per_atom": 70.6, "vibrational_free_energy_meV_per_atom": {"50 K": 71, "100 K": 70, "200 K": 64, "298 K": 50, "600 K": -25, "1000 K": -180}, "vibrational_entropy_J_per_K_mol_atoms": {"50 K": 0.5, "100 K": 2.7, "200 K": 9.5, "298 K": 16.1, "600 K": 30.9, "1000 K": 43.1}, "isochoric_heat_capacity_J_per_K_mol_atoms": {"50 K": 1.4, "100 K": 5.8, "200 K": 14.2, "298 K": 18.7, "600 K": 23.1, "1000 K": 24.2}, "isochoric_specific_heat_at_298_K_J_per_g_K": 0.56, "mean_on_site_force_constant_N_per_m": {"Sc": 251, "Rh": 496, "O": 209}, "rms_displacement_along_one_axis_at_298_K_Å": {"Sc": 0.064, "Rh": 0.053, "O": 0.072}, "rms_displacement_along_one_axis_at_0_K_Å": {"Sc": 0.04, "Rh": 0.03, "O": 0.053}, "rms_displacement_by_axis_at_298_K_Å": {"Sc": {"c": 0.065, "perpendicular to c": 0.063}, "Rh": {"c": 0.055, "perpendicular to c": 0.053}, "O": {"c": 0.075, "perpendicular to c": 0.071}}}, "ground_state": {"method": "r²SCAN", "program": "dft", "energy_above_hull_meV_per_atom": 5, "magnetic_order": "none"}, "notes_on_the_results": {"notes": ["The zone's boundary is listed only where a wave doubles the cell. The softest mode there has 42% of its kinetic energy on Sc, 32% on Rh and 26% on O.", "The spectrum has no gap wider than 6 cm⁻¹."]}, "run_times": {"this_property": ["r²SCAN single point (20 atoms, 128 k-points): 19 s on 4 vCPUs (AMD EPYC).", "r²SCAN single point, 95 runs: from 13 s (20 atoms, 128 k-points) to 48 s (40 atoms, 64 k-points) on 16 vCPUs (AMD EPYC), summing to 50 min.", "r²SCAN DFPT permittivity and Born charges with their ground state (20 atoms, 81 k-points, further k-points of its own for the field's response): 16 s on 16 vCPUs (AMD EPYC).", "phonopy, phonon spectrum and thermal properties from given force constants (20 atoms): 4 s on 4 vCPUs (AMD EPYC).", "phonopy, phonon density of states from given force constants (20 atoms): 3 s on 4 vCPUs (AMD EPYC).", "phonopy, phonon dispersion from given force constants (20 atoms): 1 s on 4 vCPUs (AMD EPYC).", "Together these used 13 vCPU-hours."]}}